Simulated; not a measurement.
{"formula": "HfTi4Mn5", "space_group": "P4/mmm", "property": "relaxed structure and formation energy", "method": {"name": "r²SCAN", "program": "dft", "known_error": "On magnetic metals in our tests, it missed measured formation enthalpies by 0.08 eV per atom and volumes by 2% on average. Its competing phases and elements may have used any of our builds. Put on one zero, their energies agreed within 0.13 meV per atom in nine of ten, but about one magnetic run in fifty ended in another state."}, "notes": ["A learned potential took the relaxation's first steps, and DFT finished it. No distortion of lower symmetry was looked for, except any that an order of spins or orbitals brings, so the crystal may be unstable against one.", "The values with spin–orbit coupling rest on a further run, with no atom moved and the spins started along c. All the others leave it out.", "The hull is built from a list of measured and predicted phases of these elements, in the same method. Most of those were relaxed by a learned potential and then loosely by DFT, which in a few left the potential's cell as it was.", "In our tests the cohesive energies of 22 transition metals missed by 0.4 eV per atom on average, and a compound carries its elements' errors in proportion.", "The states at the Fermi level are averaged over about 0.1 eV.", "A label such as Ti1 counts that element's sites, in the structure's order.", "The formation energy is relative to hcp Hf, ω-Ti (lower in r²SCAN than its usual form) and antiferromagnetic δ-Mn (lower in r²SCAN than its usual form).", "Our list of phases has no other structure of this formula, so none was compared.", "r²SCAN can give a metal moments that are too large, or that the real one lacks, and can choose the wrong order.", "r²SCAN's large moments on Mn made several metals' volumes over 5% too large in our tests."], "structure": {"cell": {"a": 3.053, "c": 16.1}, "sites": [["Hf", "1a", 0, 0, 0], ["Ti", "2g", 0, 0, 0.2192], ["Ti", "2g", 0, 0, 0.4018], ["Mn", "1d", 0.5, 0.5, 0.5], ["Mn", "2h", 0.5, 0.5, 0.1194], ["Mn", "2h", 0.5, 0.5, 0.3107]], "relaxed_in": "r²SCAN", "before_relaxation": {"source": "a calculated one from the Alexandria database", "space_group": "P4/mmm", "cell": {"a": 3.033, "c": 15.149}, "sites": [["Hf", "1a", 0, 0, 0], ["Ti", "2g", 0, 0, 0.2057], ["Ti", "2g", 0, 0, 0.4024], ["Mn", "1d", 0.5, 0.5, 0.5], ["Mn", "2h", 0.5, 0.5, 0.1106], ["Mn", "2h", 0.5, 0.5, 0.3047]]}}, "values": {"formation_energy_eV_per_atom": -0.098, "energy_above_hull_meV_per_atom": 34, "cohesive_energy_eV_per_atom": 4.22, "band_gap_eV": 0.0, "states_at_fermi_level_per_eV_per_atom": 0.95, "unenhanced_sommerfeld_coefficient_mJ_per_K2_per_mol_of_atoms": 2.23, "density_g_per_cm3": 7.13, "volume_Å3_per_atom": 15.01, "magnetic_order": "ferrimagnetic", "kind_of_order_is_decided_in_this_method": true, "net_moment_μB_per_formula_unit": 7.18, "formation_energy_with_spin_orbit_eV_per_atom": -0.1, "band_gap_with_spin_orbit_eV": 0.0, "states_at_fermi_level_with_spin_orbit_per_eV_per_atom": 0.95, "dimensions_of_bonding": 3, "is_polar": false, "nearest_neighbours_Å": {"Ti–Mn": 2.61, "Hf–Mn": 2.89}, "neighbours": {"Hf": "8 Mn at 2.89 Å, 4 Hf at 3.05 Å and 2 Ti at 3.53 Å", "Ti1": "8 Mn (4 at 2.61 and 4 at 2.69 Å), 5 Ti (1 at 2.94 and 4 at 3.05 Å) and 1 Hf at 3.53 Å", "Ti2": "8 Mn (4 at 2.61 and 4 at 2.68 Å) and 6 Ti (1 at 2.94, 4 at 3.05 and 1 at 3.16 Å)", "Mn1": "8 Ti at 2.68 Å and 6 Mn at 3.05 Å", "Mn2": "4 Ti at 2.69 Å, 4 Hf at 2.89 Å and 5 Mn (4 at 3.05 and 1 at 3.08 Å)", "Mn3": "8 Ti at 2.61 Å and 6 Mn (5 at 3.05 and 1 at 3.08 Å)"}, "lowest_mixture_of_other_formulas": [{"formula": "TiMn", "space_group": "Pm-3m", "share_of_atoms": 0.6, "formation_energy_eV_per_atom": -0.124, "structure_is_by_analogy": true}, {"formula": "HfMn2", "space_group": "P6_3/mmc", "share_of_atoms": 0.3, "formation_energy_eV_per_atom": -0.192, "structure_is_from": "the Materials Project"}, {"formula": "Ti", "share_of_atoms": 0.1}], "energy_above_that_mixture_meV_per_atom": 34}, "run_times": {"relaxation_and_ground_state": ["The learned potential PET-OMat, first guess at the structure, which DFT may not use (10 atoms): 10 s on 4 vCPUs (AMD EPYC).", "r²SCAN single point, 5 runs (10 atoms, spin-polarised): from 24 s (64 k-points) to 76 s (400 k-points, light settings) on 4 vCPUs (AMD EPYC), summing to 5.0 min.", "r²SCAN single point (20 atoms, 200 k-points, spin-polarised, light settings): 27 s on 16 vCPUs (AMD EPYC).", "r²SCAN relaxation, 14 runs (spin-polarised): from 22 s (10 atoms, 576 k-points, 4 steps) to 2.6 min (20 atoms, 140 k-points, 15 steps) on 16 vCPUs (AMD EPYC), summing to 16 min.", "r²SCAN single point, 22 runs: from 10 s (10 atoms, 324 k-points, light settings) to 62 s (10 atoms, 324 k-points, spin-polarised, light settings) on 4 vCPUs (AMD EPYC), summing to 11 min.", "r²SCAN single point, 31 runs (spin-polarised): from 15 s (20 atoms, 162 k-points, light settings) to 2.7 min (40 atoms, 128 k-points, light settings) on 16 vCPUs (AMD EPYC), summing to 21 min.", "r²SCAN single point with band energies (10 atoms, 576 k-points, bands at 162 k-points, spin-polarised): 23 s on 16 vCPUs (AMD EPYC).", "r²SCAN single point with density of states (10 atoms, 162 k-points, 1,296-point k-mesh for the density of states, spin-polarised): 17 s on 16 vCPUs (AMD EPYC).", "r²SCAN+SOC single point with density of states (10 atoms, 162 k-points, 1,296-point k-mesh for the density of states): 34 s on 16 vCPUs (AMD EPYC).", "Together these used 11 vCPU-hours."]}}